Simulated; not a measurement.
{"formula": "MgIrCuZn", "space_group": "Pmmm", "property": "orbital make-up of the electronic states", "method": {"name": "r²SCAN, with Löwdin's projections of the states", "program": "our DFT code", "known_error": "In our tests on 61 crystals, our DFT code and VASP agreed within 0.05 eV on a centre and 1 point on a share nine times in ten, but another choice of orbitals often changes a share by 10 to 60% of itself, and typically moves a centre by 0.1 eV, or by 0.3 for an early metal's d and 0.7 for a metal's p."}, "notes": ["Our DFT code projects the states on free atoms' orbitals, made orthogonal by Löwdin's method, and our own script averages over energy, so counts and shares are approximate.", "A shell's centre is the mean energy of the middle 80% of its filled states, over all its element's atoms, and its marks are the means around their 10% and 90% points. Its count includes its share of the bonds, so a formally empty shell has one too.", "In our tests against measurement (in arXiv:1505.05245 and arXiv:2007.11150), r²SCAN put the d states of Zn and Cd 1.6 to 3.2 eV too high.", "Energies are from the Fermi level, and states are counted down to −12 eV, or −17 for Zn 3d. A shell may have gaps between its marks, so its centre is a mean and needn't be a level. Weight in a distant band can pull a mark far out, and the centre too.", "Densities of states are of both spins, and are converged to about 5%, except beside narrow peaks and in dips. Those at the Fermi level are averaged over about 0.1 eV, so beside a steep edge they take in its tail.", "These states are calculated without spin–orbit coupling, which would split Ir 5d."], "caution": "Some of these results are doubtful; see the notes after them.", "structure": {"cell": {"a": 3.631, "b": 3.845, "c": 3.941}, "sites": [["Mg", "1a", 0, 0, 0], ["Ir", "1d", 0.5, 0, 0.5], ["Cu", "1f", 0.5, 0.5, 0], ["Zn", "1g", 0, 0.5, 0.5]], "relaxed_in": "r²SCAN", "starting_structure": "a calculated one from the Alexandria database"}, "values": {"filled_shells": {"Ir 5d": {"electrons_per_atom": 8.7, "centre_eV": -2.48, "lower_mark_eV": -4.7, "upper_mark_eV": -0.8}, "Cu 3d": {"electrons_per_atom": 9.8, "centre_eV": -3.22, "lower_mark_eV": -4.2, "upper_mark_eV": -2.0}, "Zn 3d": {"electrons_per_atom": 10.0, "centre_eV": -7.51, "lower_mark_eV": -7.7, "upper_mark_eV": -7.0}}, "states_at_the_fermi_level_per_eV_per_atom": 0.25, "mean_states_per_eV_per_atom_in_ranges_from_the_fermi_level": {"−1.5 to 0 eV": 0.44, "−0.3 to 0 eV": 0.29, "0 to 0.3 eV": 0.25, "0 to 1.5 eV": 0.31}, "shares_at_the_fermi_level_percent": {"Ir 5d": 40, "Cu 3d": 4, "Zn 3d": 1, "the rest": 55}, "states_at_the_fermi_level_per_eV_per_atom_of_its_element": {"Ir 5d": 0.4, "Cu 3d": 0.045, "Zn 3d": 0.008}}, "ground_state": {"method": "r²SCAN", "program": "our DFT code", "energy_above_hull_meV_per_atom": 39, "magnetic_order": "none"}, "notes_on_the_results": {"notes": ["Within 1.5 eV of the Fermi level the density of states, per eV and atom and averaged over about 0.1 eV, is highest (0.67) at −0.70 eV. It stays above half of that from −1.28 to −0.28 eV. Within 1.5 eV of the Fermi level it is lowest (0.25) at +0.10 eV.", "The rest of the states lies in shells that aren't named, such as most elements' outer s, or in no orbital, as between the atoms. At the Fermi level it is so large that the named shells are a poor description. Most metals' empty p shells aren't projected on, so their neighbours' counts and shares take in part of that weight."]}, "run_times": {"this_property": ["Our DFT code, r²SCAN single point with density of states (4 atoms, 810 k-points, 5,202-point k-mesh for the density of states): 26 s on 4 vCPUs (AMD EPYC)."]}}